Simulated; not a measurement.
{"material": "amorphous Sn₅₆Ga₂₄Zn₂₀ oxide", "family": "amorphous oxide semiconductors", "design": {"base": "Sn", "second": "Ga", "second_percent": 24, "third": "Zn", "third_percent": 20, "fourth": null, "fourth_percent": 0}, "nominal_atomic_percent": {"Ga": 8.96, "O": 62.69, "Sn": 20.9, "Zn": 7.46}, "method": "One cell of this glass, which learned potentials quenched from the melt and DFT then relaxed. One cell's values scatter about the glass's. Springs kept the hot anions from pairing. So fast a quench leaves more disorder than a real glass has, and the composition may really crystallise or unmix. VASP then calculated the cells in r²SCAN+rVV10 at one k-point, without spin. A cell counts as relaxed if no force is over 0.15 eV/Å. A learned potential proposes how the ions follow a strain or a field, and directions in which it slides are pinned. That can leave one cell's modulus a fifth too high. The moduli are Voigt's averages, an upper bound. Neighbours are counted within 1.32 times the cation's usual distance to its three nearest anions, and their means are over the cations. The mean bond length averages each kind of bond's median. The formation energy is from the elements' crystals and molecules, whose runs had their own cutoff and k-meshes, with no correction. The electrons' responses are plain r²SCAN's. ε∞ is from our DFT code, by perturbation theory on a 3×3×3 mesh, with the cells as VASP had relaxed them. The ions' part of κ is VASP's, with Born charges from a finite field at one k-point. The spectrum is VASP's, of independent electrons on a 3×3×3 mesh, with the empty bands raised by HSE06's shift. Tauc's line is fitted where α is 30,000 to 200,000 per cm, and no gap is given where it ends well below the cells' lowest transitions. The index is at 633 nm, from our DFT code's ε∞, with that spectrum's dispersion.", "check_against_measurements": {"summary": "Against measurements on dense films and bulk glasses of oxides and oxynitrides, this method's mean error, and its root-mean-square error in a change, were: density 1% low and 5% (45 cases); Young's modulus 18% low and 21% (29 cases); index 1% high and 3% (34 cases); dielectric constant κ 3% low and 37% (76 cases); Tauc gap 13% low and 23% (31 cases, and 1 with no value). Over amorphous materials of all sorts, they were 1% high and 2% for 50 bond lengths, and 1% high and 13% for 53 coordination numbers. No formation energy or thermal conductivity was compared. Those cases had ε∞ from VASP's finite field at one k-point, so the index and κ with our DFT code's ε∞ haven't been compared with measurements.", "properties": {"density": {"bar": "met", "least_change_taken_as_resolved": "12%"}, "Young's modulus": {"bar": "missed, with an error in a change of 21% (23% among films), against a bar of 11% and 64% for predicting no change", "least_change_taken_as_resolved": "26%"}, "refractive index": {"bar": "missed, with an error in a change of 4.1% among films, against a bar of 3.5% and 19% for predicting no change", "least_change_taken_as_resolved": "7%"}, "dielectric constant κ": {"bar": "missed, with an error in a change of 37% (45% among films), against a bar of 15% and 90% for predicting no change", "least_change_taken_as_resolved": "57%"}, "mean bond length": {"bar": "missed, with an error in a change of 2.7% among films, against a bar of 2% and 22% for predicting no change", "least_change_taken_as_resolved": "4%"}, "mean coordination number": {"bar": "missed, with an error in a change of 13% (15% among films), against a bar of 10% and 69% for predicting no change", "least_change_taken_as_resolved": "17%"}}}, "atoms_in_the_cell": {"Ga": 8, "O": 62, "Sn": 21, "Zn": 8}, "density_g_per_cm3": 6.275, "youngs_modulus_gpa": 132.639, "mean_coordination": 5.405, "mean_bond_length_angstrom": 2.028, "formation_energy_ev_per_atom": -1.776, "static_dielectric_constant": 13.993, "refractive_index": 2.094, "bulk_modulus_gpa": 120.158, "shear_modulus_gpa": 50.394, "electronic_dielectric_constant": 4.192, "hse06_gap_between_levels_at_gamma_ev": 2.375, "failures": [], "structure_from_the_learned_potential": {"cubic_cell_side_angstrom": 10.668, "positions_angstrom": {"Ga": [[7.623, 4.885, 10.639], [1.553, 0.458, 0.205], [2.324, 8.793, 5.498], [3.953, 6.699, 7.818], [0.138, 7.435, 7.532], [7.514, 4.497, 4.841], [5.256, 1.288, 5.906], [2.405, 1.269, 6.038]], "O": [[8.901, 8.298, 1.669], [9.907, 2.566, 3.209], [1.068, 6.208, 8.528], [7.879, 3.222, 9.585], [6.54, 5.418, 6.159], [5.258, 2.947, 7.091], [8.389, 3.157, 5.963], [3.952, 0.747, 7.279], [3.437, 8.226, 6.957], [4.046, 2.781, 1.937], [4.123, 4.999, 3.865], [2.821, 9.854, 10.07], [3.741, 4.178, 9.542], [0.247, 0.834, 9.528], [0.901, 3.865, 10.654], [2.206, 7.794, 1.536], [6.514, 8.813, 3.374], [8.383, 5.752, 9.126], [0.528, 8.81, 8.638], [3.353, 7.111, 9.563], [0.179, 6.954, 0.239], [9.3, 6.671, 6.773], [9.068, 0.398, 1.769], [5.704, 0.363, 4.261], [5.188, 1.344, 9.962], [3.193, 10.248, 4.708], [6.72, 10.49, 0.999], [2.181, 2.644, 7.474], [9.229, 4.793, 4.213], [0.697, 6.57, 3.286], [8.66, 0.139, 4.366], [8.747, 7.503, 4.184], [6.707, 0.6, 6.89], [1.815, 4.462, 2.27], [3.381, 7.751, 4.04], [4.016, 0.001, 2.04], [0.332, 9.545, 0.552], [5.408, 9.39, 9.133], [9.031, 9.826, 7.006], [10.412, 4.01, 8.289], [4.88, 8.342, 1.176], [0.855, 7.679, 5.845], [4.067, 5.527, 1.324], [0.466, 9.466, 3.563], [9.244, 4.835, 0.863], [5.625, 6.44, 8.699], [6.142, 3.963, 0.564], [6.826, 5.447, 3.211], [3.42, 5.302, 6.793], [8.24, 8.579, 9.42], [8.065, 0.545, 9.576], [2.604, 1.91, 10.191], [6.899, 8.332, 6.801], [1.603, 10.331, 6.66], [6.932, 2.212, 2.126], [6.087, 3.319, 4.441], [3.725, 2.238, 5.017], [1.031, 1.643, 4.753], [10.058, 1.691, 6.935], [1.458, 1.178, 1.922], [6.89, 6.547, 0.7], [0.742, 4.714, 5.598]], "Sn": [[4.794, 10.143, 0.256], [0.012, 10.614, 7.769], [3.96, 2.407, 8.612], [1.697, 8.062, 10.189], [6.935, 1.942, 0.088], [5.015, 6.739, 0.008], [10.605, 0.662, 3.165], [10.356, 5.312, 9.851], [2.844, 3.737, 0.623], [10.301, 3.118, 5.142], [7.253, 0.389, 2.928], [7.382, 6.563, 7.604], [2.748, 6.184, 2.846], [7.466, 7.216, 2.569], [7.201, 9.82, 8.212], [5.541, 3.971, 2.518], [4.621, 4.202, 5.64], [8.846, 9.777, 0.217], [4.52, 9.348, 3.449], [0.237, 8.128, 2.107], [10.255, 6.336, 4.928]], "Zn": [[8.349, 1.083, 6.045], [8.773, 3.042, 7.938], [10.581, 3.946, 1.97], [8.223, 8.943, 5.351], [1.604, 4.617, 7.341], [3.756, 9.706, 8.086], [0.869, 2.608, 9.072], [3.144, 1.506, 3.109]]}}, "structure_relaxed_by_dft": {"cubic_cell_side_angstrom": 10.651, "positions_angstrom": {"Ga": [[7.603, 4.878, 10.626], [1.557, 0.458, 0.21], [2.313, 8.784, 5.478], [3.943, 6.691, 7.8], [0.118, 7.432, 7.529], [7.503, 4.489, 4.816], [5.256, 1.295, 5.896], [2.403, 1.272, 6.038]], "O": [[8.889, 8.285, 1.658], [9.864, 2.547, 3.219], [1.072, 6.215, 8.53], [7.884, 3.213, 9.575], [6.516, 5.411, 6.134], [5.259, 2.959, 7.092], [8.37, 3.153, 5.95], [3.949, 0.752, 7.267], [3.434, 8.221, 6.934], [4.036, 2.766, 1.937], [4.123, 4.996, 3.858], [2.821, 9.839, 10.048], [3.73, 4.188, 9.531], [0.236, 0.834, 9.522], [0.895, 3.861, 10.638], [2.211, 7.777, 1.534], [6.501, 8.792, 3.376], [8.369, 5.739, 9.109], [0.518, 8.807, 8.64], [3.348, 7.105, 9.547], [0.175, 6.943, 0.249], [9.274, 6.645, 6.757], [9.064, 0.395, 1.756], [5.702, 0.371, 4.249], [5.19, 1.344, 9.932], [3.188, 10.25, 4.685], [6.711, 10.47, 0.994], [2.177, 2.645, 7.469], [9.227, 4.78, 4.193], [0.706, 6.563, 3.29], [8.652, 0.126, 4.357], [8.738, 7.481, 4.166], [6.703, 0.605, 6.884], [1.802, 4.446, 2.282], [3.374, 7.74, 4.037], [4.006, 0.004, 2.03], [0.342, 9.532, 0.559], [5.399, 9.366, 9.115], [9.015, 9.797, 6.992], [10.397, 4.014, 8.268], [4.873, 8.325, 1.181], [0.844, 7.668, 5.843], [4.048, 5.519, 1.319], [0.486, 9.447, 3.567], [9.224, 4.84, 0.876], [5.619, 6.417, 8.681], [6.11, 3.954, 0.553], [6.818, 5.43, 3.194], [3.404, 5.295, 6.773], [8.228, 8.548, 9.402], [8.06, 0.534, 9.55], [2.61, 1.907, 10.177], [6.881, 8.312, 6.781], [1.599, 10.311, 6.653], [6.942, 2.216, 2.117], [6.078, 3.295, 4.432], [3.72, 2.256, 5.017], [1.038, 1.639, 4.739], [10.047, 1.695, 6.922], [1.452, 1.182, 1.926], [6.878, 6.543, 0.701], [0.753, 4.705, 5.582]], "Sn": [[4.786, 10.126, 0.251], [0.004, 10.599, 7.759], [3.958, 2.417, 8.602], [1.695, 8.044, 10.171], [6.934, 1.931, 0.082], [5.005, 6.724, 0.008], [10.588, 0.654, 3.167], [10.335, 5.305, 9.84], [2.835, 3.73, 0.632], [10.293, 3.109, 5.138], [7.247, 0.391, 2.917], [7.362, 6.545, 7.586], [2.744, 6.171, 2.842], [7.454, 7.206, 2.561], [7.185, 9.796, 8.195], [5.534, 3.948, 2.513], [4.617, 4.201, 5.632], [8.861, 9.756, 0.199], [4.51, 9.333, 3.435], [0.241, 8.112, 2.109], [10.244, 6.322, 4.922]], "Zn": [[8.337, 1.08, 6.03], [8.749, 3.056, 7.914], [10.548, 3.929, 1.978], [8.193, 8.922, 5.329], [1.599, 4.617, 7.338], [3.725, 9.699, 8.078], [0.858, 2.604, 9.059], [3.123, 1.504, 3.128]]}}, "run_times": ["r²SCAN response to a field in our DFT code, 4 runs (99 to 102 atoms): 26 to 31 s each on one H100."]}